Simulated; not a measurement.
{"material": "amorphous Al₆₃Sc₂₃Si₁₄ oxynitride with 50% N", "nominal_atomic_percent": {"Al": 27.93, "N": 27.84, "O": 27.84, "Sc": 10.2, "Si": 6.21}, "how_its_cells_were_made": "The learned potential PET-MAD-S 1.6 cooled 6 melts of about 97 atoms (starting temperature 3400 to 3800 K) at 74 to 84 K/ps, with its pressure corrected to DFT's, to 45% of their starting temperature, and then to 300 K in a few ps. VASP, in r²SCAN+rVV10 without spin, then relaxed each glass's atoms and volume at 0 K. Springs kept the hot anions from pairing. So fast a quench leaves more disorder than a real glass has, and the composition may really crystallise or unmix.", "cell": "Number 2 of 6. One cell's values scatter about the glass's.", "atoms_in_the_cell": {"Al": 27, "N": 27, "O": 27, "Sc": 10, "Si": 6}, "structure": {"method": "A learned potential's quench, last relaxed in r²SCAN+rVV10 by our DFT code.", "cubic_cell_side_angstrom": 10.32, "positions_angstrom": {"Al": [[4.65, 3.19, 0.69], [10.06, 8.99, 2.08], [7.84, 5.04, 7.89], [1.62, 6.8, 1.36], [0.34, 5.0, 7.02], [0.97, 1.73, 6.52], [9.5, 3.78, 2.68], [2.48, 9.75, 0.84], [8.16, 9.74, 10.15], [5.19, 8.76, 1.81], [5.49, 3.76, 3.01], [2.5, 5.83, 4.71], [9.66, 9.98, 4.91], [10.23, 4.58, 10.02], [0.2, 6.81, 4.15], [7.72, 5.55, 4.64], [6.85, 0.57, 5.57], [5.91, 6.18, 2.19], [2.4, 9.81, 3.55], [9.9, 7.29, 9.42], [8.95, 6.31, 1.84], [4.23, 7.69, 9.97], [9.74, 9.47, 8.01], [2.82, 4.99, 9.26], [7.62, 0.96, 2.59], [2.19, 3.69, 1.23], [4.68, 8.06, 4.99]], "N": [[9.57, 5.64, 8.52], [0.82, 2.97, 2.17], [2.05, 4.85, 7.65], [7.37, 3.48, 8.76], [0.81, 8.32, 8.49], [4.04, 6.59, 5.93], [2.67, 4.01, 5.03], [3.72, 3.09, 2.35], [3.23, 3.22, 9.87], [8.98, 4.74, 1.0], [2.32, 0.5, 9.65], [8.6, 9.98, 1.57], [9.24, 5.56, 3.53], [3.94, 6.41, 8.71], [1.63, 5.23, 0.33], [1.85, 6.61, 3.17], [2.67, 2.15, 7.16], [10.17, 7.45, 0.98], [10.1, 3.12, 6.79], [0.92, 6.35, 5.8], [5.82, 4.46, 1.29], [1.19, 10.14, 2.1], [7.81, 4.47, 6.11], [5.22, 9.24, 10.23], [5.85, 9.32, 5.92], [4.76, 1.27, 8.4], [9.75, 8.5, 3.85]], "O": [[7.54, 7.23, 5.17], [8.53, 2.25, 1.74], [6.16, 5.19, 3.76], [0.77, 0.27, 7.46], [4.6, 4.24, 7.15], [7.14, 0.59, 9.28], [8.45, 8.38, 8.93], [9.56, 0.3, 9.4], [7.88, 1.78, 6.49], [3.7, 9.72, 2.18], [5.41, 1.58, 0.65], [3.11, 9.21, 7.55], [8.85, 9.49, 6.49], [3.15, 8.96, 4.9], [9.01, 2.9, 4.2], [6.21, 10.05, 2.61], [2.58, 8.05, 0.36], [7.41, 7.15, 1.99], [6.34, 2.23, 3.19], [0.66, 0.89, 4.96], [4.81, 7.07, 1.18], [8.05, 0.28, 4.27], [10.23, 2.83, 9.73], [3.24, 0.98, 4.19], [5.43, 7.78, 3.41], [5.45, 1.64, 5.69], [6.43, 6.28, 7.63]], "Sc": [[7.5, 8.54, 3.54], [4.02, 0.3, 6.22], [2.26, 7.19, 7.17], [7.48, 3.54, 0.52], [4.69, 1.16, 2.78], [8.91, 2.08, 8.45], [7.25, 8.13, 6.87], [2.03, 2.55, 3.78], [10.29, 1.37, 0.99], [6.01, 2.72, 7.34]], "Si": [[5.55, 0.48, 9.69], [8.73, 3.11, 5.75], [1.84, 9.7, 8.42], [2.96, 3.8, 6.66], [4.82, 5.94, 7.32], [3.18, 1.81, 8.83]]}}, "density": {"method": "The volume that VASP's r²SCAN+rVV10 gave after the learned potential's quench.", "known_error": "It was 4% from the measured density (root mean square) in 45 oxide glasses and dense films.", "g_per_cm3": 3.26}, "thermal_conductivity": {"method": "Calculated by the harmonic theory of Allen and Feldman, in r²SCAN+rVV10 without spin, by our plane-wave PAW DFT code. That relaxed the cell's atoms again at its volume, to 0.003 eV/Å, and found its force constants by perturbation theory, at 500 eV and Γ. They were interpolated to 4×4×4 wavevectors, with the long-ranged forces of the Born charges. A mode's diffusivity sums its couplings to the others by the heat flux, and we gave that sum's delta function a Gaussian's standard deviation of 1.6 meV, which is four spacings of the lower half of the modes. The modes have Bose–Einstein statistics, and the structure is frozen at every temperature. Anharmonicity, the long free paths of sound waves, any electrons' heat and a film's interfaces are left out.", "known_error": "It usually reads low, and it failed its check on films. For about 55 bulk oxide glasses at room temperature, it gave a median 0.8 of the measured value, and 0.65 to 1.1 for eight in ten. About a quarter of those were measured as diffusivities, which we multiplied by our own heat capacities. For 19 oxide and nitride films the median was 0.8 too, but that range was 0.5 to 1.6, and it predicted the changes between one laboratory's films no better than assuming none. In–Zn and In–Ga–Zn oxides read 0.45 to 0.75, and no oxide of Hf or Zr could be checked. Other temperatures are nearly unchecked, and the cold values can be much lower still, as Si₃N₄'s was at 100 K.", "at_300_k_w_per_m_k": 1.33, "along_x_y_and_z_at_300_k_w_per_m_k": [1.26, 1.38, 1.34], "by_temperature_w_per_m_k": {"100 K": 0.501, "150 K": 0.802, "200 K": 1.03, "250 K": 1.2, "300 K": 1.33, "400 K": 1.49, "500 K": 1.58, "600 K": 1.63}}, "dielectric_response": {"method": "Perturbation theory in r²SCAN+rVV10 by our DFT code, on a shifted 2×2×2 mesh, with the ions' part from the harmonic modes at Γ. One soft mode can dominate that part in a cell.", "known_error": "These weren't themselves checked against measurements. In 356 oxide cells both constants were a median 2% above those of a method in VASP, whose static constant erred by about 25% against measured oxides. That one was 1.6 to 1.8 times too high for five of nine films with much La or Zr, and only 0.4 to 0.6 of the four highest measured constants, those of Nb₂O₅, SrTa₂O₆, LaLuO₃ and a bismuth borate.", "electronic_dielectric_constant": 4.04, "static_dielectric_constant": 11.5, "mean_born_charges_e": {"Al": 2.69, "N": -2.5, "O": -2.16, "Sc": 3.46, "Si": 3.11}}, "run_times": ["r²SCAN+rVV10 relaxation, perturbation theory with a field and Allen–Feldman sums in our DFT code (97 atoms): 333 s on 16 vCPUs (AMD EPYC)."]}